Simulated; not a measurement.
{"formula": "CaMn4Si5O15", "space_group": "P-1", "property": "relaxed structure and formation energy", "method": {"name": "r²SCAN+U (U = 1.7 eV on Mn)", "program": "dft", "known_error": "On oxides and halides with a U in our tests, it missed measured formation enthalpies by 0.03 eV per atom and volumes by 1% on average. Its competing phases and elements may have used any of our builds. Put on one zero, their energies agreed within 0.13 meV per atom in nine of ten, but about one magnetic run in fifty ended in another state."}, "notes": ["A learned potential took the relaxation's first steps, and DFT finished it. No distortion of lower symmetry was looked for, except any that an order of spins or orbitals brings, so the crystal may be unstable against one.", "The hull is built from a list of measured and predicted phases of these elements, in the same method. Most of those were relaxed by a learned potential and then loosely by DFT, which in a few left the potential's cell as it was.", "The energies of the metals with a U, and of O₂, F₂ and Cl₂, each have a shift that is fitted to measured formation enthalpies.", "A label such as Mn1 counts that element's sites, in the structure's order.", "The formation energy is relative to fcc Ca, Mn's fitted energy, diamond Si and O₂'s fitted energy.", "Our list of phases has no other structure of this formula, so none was compared.", "In our tests on oxides of divalent Mn or Ni, the gap in r²SCAN with a U was mostly too narrow, by up to 1.8 eV.", "r²SCAN+U can choose the wrong magnetic order, or give one to a crystal that really has none."], "structure": {"cell": {"a": 6.721, "b": 7.724, "c": 11.846, "alpha": 105.5, "beta": 92.39, "gamma": 93.79}, "sites": [["Ca", "2i", 0.1348, 0.0464, 0.192], ["Mn", "2i", 0.299, 0.3051, 0.4781], ["Mn", "2i", 0.3126, 0.4924, 0.7708], ["Mn", "2i", 0.3752, 0.683, 0.0552], ["Mn", "2i", 0.4671, 0.8828, 0.3517], ["Si", "2i", 0.0026, 0.7794, 0.3748], ["Si", "2i", 0.1377, 0.2705, 0.9704], ["Si", "2i", 0.2087, 0.4616, 0.2389], ["Si", "2i", 0.2533, 0.7466, 0.5896], ["Si", "2i", 0.3446, 0.9268, 0.8459], ["O", "2i", 0.0165, 0.5795, 0.2794], ["O", "2i", 0.0532, 0.7431, 0.5045], ["O", "2i", 0.0816, 0.7422, 0.0879], ["O", "2i", 0.1316, 0.3177, 0.1131], ["O", "2i", 0.1577, 0.9298, 0.352], ["O", "2i", 0.1985, 0.0563, 0.9354], ["O", "2i", 0.1994, 0.8638, 0.7222], ["O", "2i", 0.2354, 0.2017, 0.6313], ["O", "2i", 0.2467, 0.3269, 0.317], ["O", "2i", 0.3071, 0.5525, 0.6003], ["O", "2i", 0.3093, 0.4007, 0.9359], ["O", "2i", 0.3861, 0.7524, 0.8893], ["O", "2i", 0.3949, 0.6005, 0.2314], ["O", "2i", 0.4409, 0.8436, 0.5407], ["O", "2i", 0.4622, 0.9545, 0.1769]], "relaxed_in": "r²SCAN+U (U = 1.7 eV on Mn)", "before_relaxation": {"source": "a measured one from the Crystallography Open Database", "space_group": "P-1", "cell": {"a": 6.707, "b": 7.682, "c": 11.818, "alpha": 105.66, "beta": 92.35, "gamma": 93.95}, "sites": [["Ca", "2i", 0.1389, 0.0457, 0.1938], ["Mn", "2i", 0.2967, 0.3018, 0.4767], ["Mn", "2i", 0.3109, 0.4916, 0.77], ["Mn", "2i", 0.3748, 0.6827, 0.0548], ["Mn", "2i", 0.4697, 0.8819, 0.3517], ["Si", "2i", 0.0044, 0.7809, 0.3754], ["Si", "2i", 0.1375, 0.2687, 0.9701], ["Si", "2i", 0.2092, 0.461, 0.2393], ["Si", "2i", 0.2538, 0.7446, 0.5891], ["Si", "2i", 0.345, 0.9263, 0.8466], ["O", "2i", 0.015, 0.582, 0.279], ["O", "2i", 0.054, 0.744, 0.504], ["O", "2i", 0.085, 0.746, 0.087], ["O", "2i", 0.13, 0.319, 0.114], ["O", "2i", 0.159, 0.934, 0.352], ["O", "2i", 0.201, 0.055, 0.936], ["O", "2i", 0.202, 0.861, 0.722], ["O", "2i", 0.237, 0.197, 0.632], ["O", "2i", 0.244, 0.322, 0.315], ["O", "2i", 0.305, 0.548, 0.598], ["O", "2i", 0.307, 0.398, 0.938], ["O", "2i", 0.386, 0.748, 0.889], ["O", "2i", 0.395, 0.601, 0.231], ["O", "2i", 0.443, 0.843, 0.541], ["O", "2i", 0.463, 0.954, 0.177]]}}, "values": {"formation_energy_eV_per_atom": -2.848, "energy_above_hull_meV_per_atom": 0, "band_gap_eV": 3.36, "gap_is_direct": false, "least_direct_gap_eV": 3.48, "density_g_per_cm3": 3.6, "volume_Å3_per_atom": 11.8, "magnetic_order": "ferrimagnetic", "kind_of_order_is_decided_in_this_method": true, "net_moment_μB_per_formula_unit": 0.0, "dimensions_of_bonding": 3, "is_polar": false, "nearest_neighbours_Å": {"Si–O": 1.59, "Mn–O": 1.98, "Ca–O": 2.31}, "neighbours": {"Ca": "8 O (7 at 2.31 to 2.60 and 1 at 3.11 Å) and 2 Si at 3.11 Å", "Mn1": "5 O at 1.98 to 2.40 Å", "Mn2, Mn3 and Mn4": "6 O at 2.08 to 2.42 Å [MnO₆ octahedron, uneven bonds, angles 66 to 115°]", "Si1, Si2, Si3, Si4 and Si5": "4 O at 1.59 to 1.68 Å [SiO₄ tetrahedron, angles 100 to 122°]", "O1 and O2": "2 Si at 1.64 to 1.66 Å (131 to 137° apart) and 1 Mn at 2.26 to 2.40 Å", "O3, O5 and O9": "1 Si at 1.59 Å, 1 Mn at 1.98 to 2.13 Å and 1 Ca at 2.31 to 2.34 Å", "O4 and O7": "2 Si at 1.64 to 1.67 Å (129 to 145° apart) and 1 Ca at 2.51 to 2.57 Å", "O6": "2 Si at 1.65 and 1.68 Å (139° apart) and 2 Ca at 2.60 and 3.11 Å", "O8, O11, O13 and O14": "1 Si at 1.61 to 1.63 Å and 3 Mn at 2.14 to 2.42 Å", "O10 and O12": "1 Si at 1.60 Å and 2 Mn at 2.06 to 2.19 Å", "O15": "1 Si at 1.61 Å, 2 Mn at 2.23 and 2.28 Å and 1 Ca at 2.36 Å"}, "shortest_distances_of_other_pairs_Å": {"Mn–Si": 2.88, "Si–Si": 3.0, "Mn–Mn": 3.2, "Ca–Mn": 3.39}, "lowest_mixture_of_other_formulas": [{"formula": "MnSiO3", "space_group": "P-1", "share_of_atoms": 0.6, "formation_energy_eV_per_atom": -2.711, "structure_is_from": "the Materials Project"}, {"formula": "CaMnSi2O6", "space_group": "C2/c", "share_of_atoms": 0.4, "formation_energy_eV_per_atom": -3.042, "structure_is_from": "the Materials Project"}], "energy_above_that_mixture_meV_per_atom": -5}, "measured": ["Measured at an unlisted temperature: a = 6.707 Å, b = 7.682 Å, c = 11.818 Å, α = 105.66°, β = 92.35° and γ = 93.95° (Doklady Akademii Nauk SSSR 234, 586, 1977; COD 1530767). The relaxed volume is 1.1% larger. In the measured cell, the relaxed fractional coordinates put every atom within 0.05 Å of its measured place.", "Measured: density 3.6 g/cm³ (rhodonite, natural mineral).", "Measured: density 3.727 g/cm³ (rhodonite, X-ray density).", "Measured: density 3.75 g/cm³ (rhodonite).", "Measured: volume 11.68 Å³/atom (diffraction)."], "notes_on_the_results": {"notes": ["Through its 8 O, Ca shares edges with 1 Ca, 2 Mn and 4 Si, and corners with 1 Mn and 4 Si. Through its 5 to 6 O, each Mn shares edges with 0 to 1 Ca, 2 to 4 Mn and 0 to 1 Si, and corners with 0 to 1 Ca, 0 to 1 Mn (Mn–O–Mn 107°) and 4 to 6 Si. Through its 4 O, each Si shares edges with 0 to 2 Ca and 0 to 2 Mn, and corners with 0 to 2 Ca, 2 to 6 Mn and 2 Si (Si–O–Si 129 to 145°).", "The relaxed crystal is itself among the listed phases, one from the Materials Project, and the Materials Project or the COD lists a sample in its space group.", "Occupations of the d shells' natural orbitals, out of 1 for each spin, with U = 1.7 eV on Mn: Mn1, majority 1.00 × 2, 0.99 × 3 and minority 0.10, 0.06, 0.04, 0.03 × 2; Mn2, majority 1.00 × 3, 0.99 × 2 and minority 0.08 × 2, 0.03, 0.02 × 2; Mn3, majority 1.00 × 3, 0.99 × 2 and minority 0.08, 0.07, 0.03, 0.02 × 2; Mn4, majority 1.00 × 3, 0.99 × 2 and minority 0.09, 0.07, 0.03 × 2, 0.02.", "The band gap runs from the top of the valence bands at the zone-boundary point k = (0.5, 0, −0.5) in the spin of the positive moments to the bottom of the conduction bands at Γ in the other. The least direct gap within one spin lies at Γ. Here k is in the reciprocal axes of the conventional cell."]}, "run_times": {"relaxation_and_ground_state": ["The learned potential PET-OMat, first guess at the structure, which DFT may not use (50 atoms): 16 s on 4 vCPUs (AMD EPYC).", "r²SCAN+U single point, 57 runs (spin-polarised): from 14 s (50 atoms, 18 k-points, light settings) to 2.0 min (50 atoms, 90 k-points) on 16 vCPUs (AMD EPYC), summing to 26 min.", "r²SCAN+U relaxation (50 atoms, 18 k-points, spin-polarised, 6 steps): 39 s on 16 vCPUs (AMD EPYC).", "r²SCAN+U single point with band energies, 2 runs (50 atoms, 90 k-points, spin-polarised): 2.3 min (bands at 29 k-points) and 4.0 min (bands at 95 k-points) on 16 vCPUs (AMD EPYC).", "Together these used 8.8 vCPU-hours."]}}